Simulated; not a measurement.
{"material": "amorphous Al₀.₆Ta₀.₄O₁.₉ on monolayer MoS₂", "family": "amorphous insulators on monolayer channels", "design": {"channel": "MoS2", "host": "Al", "guest": "Ta", "share": 0.4, "nitrogen": 0}, "what": "one cell of amorphous Al₀.₆Ta₀.₄O₁.₉", "formula": "Al23Ta15O72", "method": "Quenched from the melt with the learned potential PET-MAD, which also gave the vibrations, and relaxed with its cell in r²SCAN (our DFT code). The gap with vibrations is from one snapshot, so its difference from the gap at rest is noisy. A gap is at Γ. It passes over one filled level for every 20 anions, and up to as many empty ones that are spread over fewer than ten atoms. The optical permittivity is from r²SCAN in VASP.", "check_against_measurements": {"summary": "This method failed its check, against 20 barriers for holes by photoemission on MoS₂ and WS₂ of one or more layers. A change of insulator was 1.31 eV off (root mean square), where 0.5 was allowed and predicting no change gives 1.28. The values were 1.0 eV off, and the worst, one each of TiO₂ and ZnO, 2.5 eV. Three changes of channel on silica were 0.95 eV off, against 0.57. Six conduction edges by internal photoemission were from 0.4 eV too low to 1.4 eV too high. These figures are from before hydrogen was tethered to the anions in the melt. The channel's gap, which the barrier for electrons subtracts, is unchecked, as are the density, the permittivity and the bonds.", "properties": {}}, "caveats": ["By our own rule, a cell is partly crystallised if its cations' strongest Bragg peak is over half a perfect crystal's. Glassy ones have 0.15 to 0.4 of it, and some lie between.", "The hybrid's gaps of these glasses can miss those of real films by about 2 eV either way. Silica's is 9.9 eV against a measured 8.9 (Afanas'ev and Stesmans, 2000)."], "quench_ps": 13.8, "partly_crystallised": false, "density_g_cm3": 5.089, "optical_permittivity_zz": 3.201, "gap_ev": {"r2scan": 4.29, "hse06": 5.424, "dielectric_dependent_pbe0": 6.806, "dielectric_dependent_pbe0_with_vibrations": 6.441}, "cations": {"Al": {"anions_around": 4.478, "median_bond_angstrom": 1.809}, "Ta": {"anions_around": 5.667, "median_bond_angstrom": 1.973}}, "largest_force_left_ev_angstrom": 0.04, "structure_from_learned_potential": {"lattice_angstrom": [[11.45, 0.0, 0.0], [0.0, 11.45, 0.0], [0.0, 0.0, 11.45]], "sites_fractional": [["O", 0.9972, 0.9476, 0.9535], ["O", 0.5081, 0.4203, 0.487], ["O", 0.9366, 0.5267, 0.643], ["O", 0.4477, 0.6161, 0.2998], ["O", 0.4096, 0.8711, 0.9237], ["Al", 0.8135, 0.1831, 0.3401], ["O", 0.8715, 0.7358, 0.6262], ["O", 0.7069, 0.8849, 0.0845], ["O", 0.0269, 0.9335, 0.7053], ["Ta", 0.5791, 0.7228, 0.6947], ["O", 0.0853, 0.8406, 0.2476], ["Al", 0.7626, 0.0221, 0.1333], ["O", 0.4196, 0.799, 0.707], ["O", 0.071, 0.3561, 0.789], ["Al", 0.4191, 0.4874, 0.379], ["O", 0.8405, 0.4935, 0.8359], ["Al", 0.6888, 0.4623, 0.7782], ["Ta", 0.0904, 0.5754, 0.1924], ["Al", 0.3374, 0.3991, 0.1171], ["Al", 0.1424, 0.8412, 0.5945], ["Al", 0.4194, 0.4727, 0.606], ["O", 0.8601, 0.8082, 0.3988], ["O", 0.3384, 0.1516, 0.9777], ["Al", 0.9929, 0.2924, 0.1284], ["O", 0.708, 0.4366, 0.623], ["O", 0.5398, 0.7416, 0.0837], ["O", 0.372, 0.6418, 0.9008], ["O", 0.7049, 0.627, 0.7502], ["O", 0.7474, 0.3005, 0.427], ["O", 0.6561, 0.0393, 0.4622], ["O", 0.2869, 0.7835, 0.5036], ["Al", 0.9559, 0.0956, 0.9625], ["O", 0.1724, 0.6069, 0.3296], ["O", 0.2717, 0.2605, 0.1593], ["O", 0.3677, 0.373, 0.7065], ["O", 0.913, 0.3241, 0.0003], ["Ta", 0.655, 0.0623, 0.6355], ["Ta", 0.9907, 0.9427, 0.3294], ["Ta", 0.0688, 0.207, 0.4168], ["O", 0.7025, 0.1128, 0.2493], ["O", 0.3185, 0.7789, 0.1585], ["O", 0.9387, 0.2395, 0.2638], ["O", 0.3201, 0.5295, 0.496], ["O", 0.9526, 0.7154, 0.8415], ["O", 0.4358, 0.1149, 0.2156], ["Ta", 0.3592, 0.2626, 0.8296], ["O", 0.8881, 0.9819, 0.2102], ["Al", 0.3164, 0.7717, 0.8371], ["O", 0.1949, 0.8303, 0.936], ["O", 0.5628, 0.0354, 0.0023], ["O", 0.9708, 0.1606, 0.8242], ["O", 0.0951, 0.0686, 0.3173], ["O", 0.7331, 0.3063, 0.8407], ["Ta", 0.5607, 0.8716, 0.9684], ["Al", 0.7942, 0.8346, 0.5392], ["O", 0.6973, 0.0644, 0.7965], ["Ta", 0.9174, 0.3445, 0.839], ["Al", 0.4647, 0.1384, 0.0668], ["Al", 0.9546, 0.6394, 0.5405], ["O", 0.5076, 0.1956, 0.8234], ["O", 0.0414, 0.9173, 0.4951], ["O", 0.4736, 0.5013, 0.0738], ["Al", 0.3592, 0.2363, 0.301], ["Ta", 0.0517, 0.8411, 0.8391], ["O", 0.1865, 0.7799, 0.7374], ["Ta", 0.1812, 0.8414, 0.1059], ["O", 0.3403, 0.3826, 0.9507], ["O", 0.6447, 0.7978, 0.5671], ["O", 0.4953, 0.5959, 0.6468], ["Ta", 0.3798, 0.9092, 0.5736], ["Al", 0.2244, 0.6475, 0.4649], ["O", 0.6237, 0.2161, 0.6108], ["O", 0.4958, 0.2095, 0.3959], ["Al", 0.9627, 0.0229, 0.5836], ["O", 0.1013, 0.6902, 0.0761], ["O", 0.0624, 0.1512, 0.5856], ["O", 0.86, 0.5649, 0.4436], ["Al", 0.089, 0.2102, 0.7312], ["Al", 0.6461, 0.7911, 0.1929], ["Ta", 0.5469, 0.0442, 0.3391], ["Al", 0.4393, 0.5073, 0.9196], ["Al", 0.8639, 0.628, 0.7501], ["Al", 0.2149, 0.1445, 0.0743], ["O", 0.7, 0.6763, 0.2643], ["O", 0.2159, 0.9987, 0.1139], ["O", 0.0633, 0.1703, 0.0545], ["O", 0.2325, 0.18, 0.772], ["Al", 0.5965, 0.294, 0.4808], ["O", 0.4228, 0.9784, 0.4298], ["O", 0.5738, 0.902, 0.2674], ["Ta", 0.8505, 0.405, 0.5473], ["O", 0.9933, 0.3472, 0.4587], ["O", 0.0953, 0.6918, 0.538], ["O", 0.9418, 0.6187, 0.2347], ["O", 0.2711, 0.5413, 0.1331], ["Al", 0.8321, 0.6637, 0.3271], ["O", 0.2264, 0.2411, 0.3934], ["O", 0.8017, 0.1088, 0.0085], ["O", 0.9086, 0.0947, 0.4353], ["O", 0.5078, 0.998, 0.6475], ["Ta", 0.6564, 0.1827, 0.9122], ["O", 0.8861, 0.3001, 0.6653], ["O", 0.6249, 0.8219, 0.8308], ["Ta", 0.411, 0.6383, 0.1464], ["O", 0.3958, 0.3861, 0.2695], ["O", 0.5708, 0.2467, 0.0395], ["O", 0.5538, 0.462, 0.8396], ["O", 0.0736, 0.4172, 0.1553], ["O", 0.2441, 0.9725, 0.6165], ["O", 0.8128, 0.9748, 0.6071]]}, "structure_after_r2scan": {"lattice_angstrom": [[11.161, 0.062, -0.109], [0.062, 11.581, 0.297], [-0.109, 0.297, 11.334]], "sites_fractional": [["O", 0.0158, 0.9399, 0.9883], ["O", 0.5145, 0.4224, 0.4801], ["O", 0.9424, 0.523, 0.6449], ["O", 0.4446, 0.6215, 0.2753], ["O", 0.4323, 0.8929, 0.8954], ["Al", 0.8215, 0.1856, 0.347], ["O", 0.8744, 0.7289, 0.6247], ["O", 0.7244, 0.8787, 0.0651], ["O", 0.0094, 0.9458, 0.7428], ["Ta", 0.5769, 0.7074, 0.6881], ["O", 0.0785, 0.8459, 0.2489], ["Al", 0.7366, 0.0172, 0.1458], ["O", 0.4173, 0.7951, 0.6987], ["O", 0.0696, 0.3528, 0.8355], ["Al", 0.4296, 0.4937, 0.3618], ["O", 0.8355, 0.485, 0.8391], ["Al", 0.6893, 0.4478, 0.7658], ["Ta", 0.081, 0.5911, 0.167], ["Al", 0.3314, 0.411, 0.1107], ["Al", 0.1531, 0.8169, 0.5858], ["Al", 0.4137, 0.4704, 0.5898], ["O", 0.8606, 0.8019, 0.4007], ["O", 0.3328, 0.1622, 0.9833], ["Al", 0.996, 0.2978, 0.1412], ["O", 0.7111, 0.4062, 0.6138], ["O", 0.5346, 0.7657, 0.0724], ["O", 0.3816, 0.6554, 0.9096], ["O", 0.7079, 0.6044, 0.7169], ["O", 0.7649, 0.2997, 0.433], ["O", 0.6594, 0.0269, 0.4735], ["O", 0.2887, 0.7749, 0.4906], ["Al", 0.9532, 0.0832, 0.9848], ["O", 0.1611, 0.6188, 0.307], ["O", 0.2603, 0.2749, 0.161], ["O", 0.3618, 0.3714, 0.6941], ["O", 0.8861, 0.3259, 0.0317], ["Ta", 0.6523, 0.0438, 0.6458], ["Ta", 0.985, 0.938, 0.3403], ["Ta", 0.0791, 0.1944, 0.4274], ["O", 0.7053, 0.1347, 0.2545], ["O", 0.3011, 0.7799, 0.1444], ["O", 0.9577, 0.2371, 0.2811], ["O", 0.3186, 0.5253, 0.4707], ["O", 0.9469, 0.7093, 0.8431], ["O", 0.4339, 0.1311, 0.2226], ["Ta", 0.3475, 0.2678, 0.827], ["O", 0.878, 0.9883, 0.2226], ["Al", 0.3256, 0.7887, 0.8363], ["O", 0.2134, 0.8536, 0.9295], ["O", 0.568, 0.0397, 0.0289], ["O", 0.9584, 0.1599, 0.8468], ["O", 0.1035, 0.0552, 0.3412], ["O", 0.7331, 0.2929, 0.8335], ["Ta", 0.5889, 0.8902, 0.939], ["Al", 0.7919, 0.8317, 0.5404], ["O", 0.6628, 0.0225, 0.8254], ["Ta", 0.912, 0.3378, 0.8718], ["Al", 0.4628, 0.1426, 0.0724], ["Al", 0.9544, 0.6378, 0.5368], ["O", 0.4997, 0.193, 0.8216], ["O", 0.0308, 0.9014, 0.517], ["O", 0.4713, 0.5047, 0.0689], ["Al", 0.3636, 0.2458, 0.3041], ["Ta", 0.0518, 0.8318, 0.8533], ["O", 0.1776, 0.7751, 0.7415], ["Ta", 0.1646, 0.8657, 0.0986], ["O", 0.3363, 0.3913, 0.941], ["O", 0.637, 0.7985, 0.5632], ["O", 0.4782, 0.5944, 0.6346], ["Ta", 0.3828, 0.9016, 0.5574], ["Al", 0.2245, 0.6456, 0.441], ["O", 0.6416, 0.1974, 0.621], ["O", 0.5148, 0.2126, 0.4058], ["Al", 0.9634, 0.0126, 0.5995], ["O", 0.0827, 0.716, 0.0493], ["O", 0.0617, 0.1399, 0.5961], ["O", 0.8657, 0.5599, 0.4386], ["Al", 0.0632, 0.2193, 0.7372], ["Al", 0.6452, 0.8016, 0.1803], ["Ta", 0.5593, 0.06, 0.3422], ["Al", 0.4408, 0.5108, 0.9141], ["Al", 0.867, 0.619, 0.7504], ["Al", 0.2122, 0.1555, 0.0839], ["O", 0.6873, 0.6881, 0.2696], ["O", 0.2224, 0.0101, 0.1271], ["O", 0.0557, 0.1733, 0.0683], ["O", 0.2168, 0.19, 0.7717], ["Al", 0.6185, 0.3043, 0.5004], ["O", 0.435, 0.9654, 0.4089], ["O", 0.62, 0.9371, 0.2443], ["Ta", 0.8727, 0.3998, 0.5486], ["O", 0.0083, 0.3413, 0.4669], ["O", 0.1014, 0.678, 0.5297], ["O", 0.9291, 0.6308, 0.2161], ["O", 0.2606, 0.5511, 0.1118], ["Al", 0.8281, 0.6647, 0.3216], ["O", 0.2375, 0.2336, 0.4019], ["O", 0.795, 0.1023, 0.0164], ["O", 0.9072, 0.0851, 0.4454], ["O", 0.4946, 0.0004, 0.6388], ["Ta", 0.6489, 0.1757, 0.9172], ["O", 0.9224, 0.2998, 0.6768], ["O", 0.6352, 0.7865, 0.8256], ["Ta", 0.4069, 0.6527, 0.1169], ["O", 0.4002, 0.3901, 0.2624], ["O", 0.5692, 0.2512, 0.0331], ["O", 0.5538, 0.4658, 0.8304], ["O", 0.0604, 0.4328, 0.1469], ["O", 0.2415, 0.9573, 0.5994], ["O", 0.8101, 0.9608, 0.623]]}, "run_times": ["r²SCAN and HSE06 on the channel in our DFT code, 2 runs (3 to 12 atoms): 8 to 30 s each on 16 vCPUs (AMD EPYC, Intel Xeon).", "melt, quench and vibrations of the glass with PET-MAD, 6 runs (110 atoms): 2,132 to 2,252 s each on 4 vCPUs (AMD EPYC).", "r²SCAN relaxation of the glass in our DFT code, 6 runs (110 atoms): 205 to 323 s each on 16 vCPUs (AMD EPYC, Intel Xeon).", "levels of the glass in our DFT code, once with HSE06 and twice with dielectric-dependent PBE0, 6 runs (110 atoms): 183 to 778 s each on 16 vCPUs (AMD EPYC, Intel Xeon).", "melt and quench of the film with PET-MAD, 16 runs (128 atoms): 789 to 2,928 s each on 4 vCPUs (AMD EPYC, Intel Xeon).", "relaxation of the sheet on the film with PET-MAD and D3, 16 runs (164 atoms): 311 to 569 s each on 4 vCPUs (AMD EPYC).", "r²SCAN+rVV10 relaxation of the stack in our DFT code, 16 runs (164 atoms): 71 to 203 s each on 16 vCPUs (AMD EPYC, Intel Xeon)."]}